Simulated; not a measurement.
{"formula": "BaCuSi4O10", "space_group": "P4/ncc", "property": "lattice thermal conductivity", "of": {"temperature_K": 600}, "method": {"name": "the phonons' Boltzmann equation by relaxation times, with three-phonon and isotope scattering but none by spins, and wave-like tunnelling between branches, on forces from r²SCAN", "program": "The DFT code and phono3py 4.13, with our own scripts for the force constants", "known_error": "In our tests near 300 K, some in PBEsol, crystals that were too anharmonic for this method or had imaginary modes came out at 0.3 to 4 times the measured value."}, "notes": ["The forces are those of the ferromagnetic state that was calculated, at 0 K. Heat that the spins carry is left out, and so is their scattering of phonons. That scattering would lower the lattice's part, above all where the spins are disordered. In our test at 300 K, MnF₂, MnO and MnTe, and NiO and Fe₂O₃ with a U, came out at 0.7 to 1.4 times their measured conductivities, but Cr₂O₃ at 3.4 times.", "An element's sites are numbered in the order in which the structure lists them.", "Wavevectors q are in the reciprocal axes of the conventional cell.", "The remaining notes are on the crystal's structure and ground state.", "r²SCAN can choose the wrong magnetic order, or give one to a crystal that really has none."], "caution": "Some of these results are doubtful; see the notes after them.", "values": {"conductivity_W_per_m_K": null}, "structure": {"origin_choice": 2, "cell": {"a": 7.452, "c": 16.291}, "sites": [["Ba", "4b", 0.75, 0.25, 0], ["Cu", "4c", 0.25, 0.25, 0.0954], ["Si", "16g", 0.016, 0.0629, 0.3455], ["O", "8f", 0.527, 0.473, 0.25], ["O", "16g", 0.0006, 0.2218, 0.8637], ["O", "16g", 0.0283, 0.1178, 0.0911]], "relaxed_in": "r²SCAN", "starting_structure": "a measured one from the Crystallography Open Database"}, "ground_state": {"method": "r²SCAN", "program": "dft", "energy_above_hull_meV_per_atom": 4, "magnetic_order": "ferromagnetic", "kind_of_order_is_decided_in_this_method": false}, "notes_on_the_results": {"notes": ["The conductivity isn't settled, since the fitted force constants give imaginary phonons, among them one of 16i cm⁻¹ at q = (1/6, 1/6, 0) (in the Brillouin zone of P4/ncc), with 65% of its kinetic energy on O (34% on O3 and 21% on O1), 15% on Cu and 13% on Si, so the crystal may be unstable at 0 K in this method, though the error from the fit or the k-points can be as large in a soft mode.", "With the imaginary modes simply left out, phono3py gives 1.4 W/(m K) at 600 K, as a mean over directions, with principal values from 0.99 to 1.6. That is by relaxation times and tunnelling, and without four-phonon scattering. It may be far off, and counts as no value. In our test in DFT, five real crystals with modes of up to 110i cm⁻¹ came out at 0.3 to 1.9 times their measured conductivities.", "Its harmonic spectrum, by frozen waves, leaves it unsettled whether any mode is imaginary. The lowest came out at 10i cm⁻¹ at M.", "The remaining notes are on the crystal's structure and ground state.", "The magnetic order is undecided, since the lowest states are too close to rank with confidence.", "Without a U, the gap in r²SCAN of a compound with moments on an open d shell can be several times too narrow."]}, "run_times": {"this_property": ["Drawing of randomly displaced supercells: 4 s on 4 vCPUs (Intel Xeon).", "r²SCAN single point, 26 runs (spin-polarised): from 40 s (192 atoms, 2 k-points) to 4.0 min (320 atoms, 3 k-points) on 16 vCPUs (AMD EPYC), summing to 42 min.", "PBEsol+U single point, 3 runs (64 atoms, spin-polarised): from 21 s (18 k-points) to 36 s (75 k-points) on 16 vCPUs (AMD EPYC), summing to 85 s.", "PBEsol+U search for the lowest filling of the orbitals (64 atoms, 4 k-points, spin-polarised, light settings): 6.0 min on 4 vCPUs (AMD EPYC).", "PBEsol+U relaxation (64 atoms, 18 k-points, spin-polarised, 5 steps): 41 s on 16 vCPUs (AMD EPYC).", "PBEsol+U single point with band energies, 2 runs (64 atoms, 75 k-points, spin-polarised): 55 s (bands at 16 k-points) and 66 s (bands at 18 k-points) on 16 vCPUs (AMD EPYC).", "PBEsol+U DFPT permittivity and Born charges with their ground state (64 atoms, 16 k-points, 16-point k-mesh for the field's response in a reduced basis, spin-polarised): 12 min on 32 vCPUs (Intel Xeon).", "phono3py, harmonic phonons, after a fit of force constants to given forces (64 atoms, 75 q-points): 2.7 min on 16 vCPUs (AMD EPYC).", "phono3py, phonon Boltzmann transport by relaxation times with three-phonon scattering, after a fit of force constants to given forces (64 atoms, 75 q-points): 6.2 min on 16 vCPUs (AMD EPYC).", "Together these used 22 vCPU-hours."]}}